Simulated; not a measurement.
{"formula": "Ba2Ir3PdSn4", "space_group": "P-4m2", "property": "Mössbauer parameters", "of": {"nucleus": "119Sn"}, "method": {"name": "r²SCAN", "program": "dft", "known_error": "In our tests its isomer shifts missed 27 measured ones by 0.12 mm/s on average, and its splittings were typically a quarter off, and too large for tin(II)."}, "notes": ["The parameters are for atoms at rest. Velocities are for the γ ray of 23.87 keV. The splitting has the sign of eQVzz, for the excited level's tabulated quadrupole moment Q of −132 mb (Stone, IAEA, INDC(NDS)-0833, 2021). A site's number counts its element's sites in the structure's order.", "The isomer shift is against CaSnO₃ or SnO₂, from the density at the nucleus by a straight line that is fitted to the measured shifts of 27 sites. How well it ranks similar crystals hasn't been tested.", "Spin–orbit coupling is left out, which can move the gradients at and beside Ir and Sn. In our tests it moved some heavy elements' by next to nothing, and Bi's in Bi₂Se₃ by over half."], "values": {"sites": {"Sn1": {"isomer_shift_mm_per_s": 1.75, "quadrupole_splitting_mm_per_s": 0.43, "Vzz_1e21_V_per_m2": -5.15, "asymmetry": 0, "Vzz_axis": "along c"}, "Sn2": {"isomer_shift_mm_per_s": 1.76, "quadrupole_splitting_mm_per_s": 0.55, "Vzz_1e21_V_per_m2": -6.67, "asymmetry": 0, "Vzz_axis": "along c"}, "Sn3": {"isomer_shift_mm_per_s": 1.73, "quadrupole_splitting_mm_per_s": -0.84, "Vzz_1e21_V_per_m2": 9.2, "asymmetry": 0.78, "Vzz_axis": "at right angles to c"}}, "mean_isomer_shift_mm_per_s": 1.74}, "structure": {"cell": {"a": 4.724, "c": 10.596}, "sites": [["Ba", "2g", 0, 0.5, 0.2448], ["Ir", "1a", 0, 0, 0], ["Ir", "2g", 0, 0.5, 0.6258], ["Pd", "1b", 0.5, 0.5, 0], ["Sn", "1c", 0.5, 0.5, 0.5], ["Sn", "1d", 0, 0, 0.5], ["Sn", "2g", 0, 0.5, 0.8784]], "relaxed_in": "r²SCAN", "starting_structure": "a calculated one from the Alexandria database"}, "ground_state": {"method": "r²SCAN", "program": "dft", "energy_above_hull_meV_per_atom": 20, "magnetic_order": "none"}, "notes_on_the_results": {"notes": ["By Löwdin's projections, Sn1's valence shell holds 1.37 s and 2.58 p electrons, of which the p orbital along the axis of Vzz holds 0.92 electrons, and the two across it 0.83 each on average; Sn2's valence shell holds 1.37 s and 2.57 p electrons, of which the p orbital along the axis of Vzz holds 0.93 electrons, and the two across it 0.82 each on average; Sn3's valence shell holds 1.36 s and 2.70 p electrons, of which the p orbital along the axis of Vzz holds 0.87 electrons, and the two across it 0.91 each on average. These counts move charge from anions to cations, so they compare only between sites with like neighbours, and to about 0.03 electron. In our tests an imbalance of under 0.2 electron followed the gradient poorly. In a few test crystals an s electron was worth about +3.6 mm/s of shift, and a p electron −0.4."]}, "run_times": {"this_property": ["r²SCAN single point with electric field gradients (10 atoms, 1,620 k-points): 30 s on 16 vCPUs (AMD EPYC).", "r²SCAN single point with electric field gradients (10 atoms, 768 k-points): 1.8 min on 4 vCPUs (AMD EPYC).", "r²SCAN single point (10 atoms, 384 k-points): 50 s on 4 vCPUs (AMD EPYC).", "Together these used 18 vCPU-minutes."]}}